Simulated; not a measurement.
{"step": "HCl* → Cl* + H*", "face": "W(110)", "about": "Part of a network of reactions for the thermal atomic layer deposition of W on itself. The slab was cut from the crystal at rev-vdW-DF2's lattice (a = 3.172 Å), and is 6.7 Å thick, with its lowest 50% of atoms held. In rev-vdW-DF2's tests of this slab with Cl, CO and an adatom, a finer k-mesh than the energies' moved an energy of adsorption by up to 0.04 eV (2.1%), a wider cell (where the site was the same) by 0.010 eV (0.5%), and more held layers by 0.02 eV (0.8%), where the percentages are of those energies' mean size.", "method": "Plane-wave PAW DFT in our DFT code. rev-vdW-DF2 made the structures and vibrations, from starts that learned potentials proposed, and r²SCAN+rVV10, optB88-vdW and RPBE are single points on those structures. optB88-vdW is close kin to rev-vdW-DF2, so their agreement shows little, and RPBE has no dispersion, so it binds large fragments too weakly. A star marks what is adsorbed. Each fragment is alone in its cell on a clean face, where a film that grows is crowded and rough. Energies are electronic, with no zero-point energy unless they say so. The slab is W64, with its lowest 32 atoms held, in a cell of 1.14 nm² by 22.5 Å, with a dipole correction. Its k-mesh is 3×3 for structures and 3×3 for energies, which are extrapolated from a Gaussian smearing of 0.2 eV. Each energy had a search for lower electronic states. rev-vdW-DF2's also tested for a magnet, and the other methods have spin only where it found one. Wavenumbers are with the slab held still, so by the reduced mass the stretch of a bond to one of its atoms is too low, by up to about half where that atom is much the lighter. Reactants and products are each at their lowest found, and apart, from runs that aren't among those timed here. Free molecules and solids were relaxed in rev-vdW-DF2 too, in cells and meshes of their own, and each method has one cutoff for them and the slab. Atoms count as bonded within 1.22 times the sum of their covalent radii plus 0.1 Å, and hollows of different stacking aren't told apart.", "search": "The learned potential PET-MAD began 18 scans and 40 guesses with the bonds half made, and refined the lowest, which it also tried at 24 other places. Another learned potential climbed from 32 copies of the lowest tops. DFT tried 3 of the lowest paths, and a lower one may exist. Moves between sites and conformers are taken to be faster than the step. One calculator jumped between all these structures, which is the likely cause of any warning on its trajectory's energy.", "known_errors": ["Against 15 barriers of small molecules on Ru, Rh, Ir and NiAl, derived from measurements (three are those of functionals that match molecular beams, one of them RPBE), the mean absolute error was 0.41 eV (46% of the mean size) in rev-vdW-DF2, 0.50 (55%) in r²SCAN+rVV10, 0.35 (39%) in optB88-vdW and 0.16 (18%) in RPBE. On average rev-vdW-DF2 put the 7 from the gas 0.56 eV (77%) too low, the 5 splittings on the surface 0.29 eV (31%) too low and the 3 recombinations 0.28 eV (22%) too high. In rev-vdW-DF2, 29 differences between them of over 0.2 eV (0.87 on average) were 58% off, and 86% had the right sign. So rev-vdW-DF2 missed our pass mark (0.2 eV and 25%, with differences under 50% off and 85% right in sign). RPBE met it. Trends between faces are barely tested. No measured case had a halogen, a precursor or a large ligand, or was on Mo or a silicide.", "A random 162 steps were searched again on PET-MAD alone, about three times as hard and from another seed. In rev-vdW-DF2 its top was over 0.1 eV lower (about 14% of a typical barrier) in 24, and that much higher in 11. Only 10 of the lower ones were converged saddles that lead to the products, and those were at most 0.5 eV lower.", "As a test of the program alone, VASP made r²SCAN+rVV10 single points on the same structures for 1099 steps of smaller fragments without spin. Its barriers differed from our DFT code's by a mean 0.004 eV (0.6% of their mean size), and by at most 0.03."], "outcome": "The top is a saddle that was converged on DFT's forces, with a negative curvature along its mode. DFT relaxations from its two sides gave the structures before and after it. Those could stop at 0.05 eV/Å, so either may be a shelf and no true minimum. The saddle's mode hardly changes the reacting Cl–H distance, so it's mainly another motion, such as a turn, a slide or an approach to the slab.", "top_above_the_reactants_eV": {"rev-vdW-DF2": 0.01, "r²SCAN+rVV10": 0.02, "optB88-vdW": 0.01, "RPBE": 0.01, "range": "0.01 eV, of values near zero (0.01 eV without RPBE)"}, "top_above_the_free_molecule_eV": {"rev-vdW-DF2": -0.34, "r²SCAN+rVV10": -0.41, "optB88-vdW": -0.34, "RPBE": 0.08, "range": "0.49 eV, 168% of their mean size (0.07 eV without RPBE)", "signs": "differ, but only by RPBE's"}, "reaction_energy_eV": {"rev-vdW-DF2": -2.37, "r²SCAN+rVV10": -2.64, "optB88-vdW": -2.32, "RPBE": -2.18, "range": "0.46 eV, 19% of their mean size (0.32 eV without RPBE)", "signs": "agree"}, "rates": {"about": "By transition-state theory, at kT/h over the highest in free energy of the top and the two sides, with no tunnelling, diffusion or count of equivalent paths. Where two fragments meet, a constant is per site, and is to be multiplied by both coverages. The adsorbate's atoms vibrate harmonically on a rigid slab, with imaginary modes and those under 50 cm⁻¹ raised to that, which understates the entropy of what is loosely bound.", "°C": [200, 300, 400], "forward": "In every method its free energy only falls, so it's at the theory's ceiling of kT/h, about 1e13 per s.", "backward": {"rev-vdW-DF2_zero_point_change_to_the_top_eV": -0.04, "rev-vdW-DF2_prefactor_over_the_top_at_300_°C_per_s": "4.6e+14", "log10_rate_constant_per_s": {"rev-vdW-DF2": [-10.8, -6.2, -2.9], "r²SCAN+rVV10": [-13.6, -8.5, -4.9], "optB88-vdW": [-10.2, -5.7, -2.5], "RPBE": [-8.7, -4.5, -1.5], "range": [4.9, 4.0, 3.4], "range_without_RPBE": [3.4, 2.8, 2.4]}}, "from_the_gas": {"about": "Of an ideal gas that is trapped at every collision, and then either leaves or takes this step, on 15 sites a nm².", "collisions_per_site_and_s_at_10_Pa": [13000.0, 12000.0, 11000.0], "log10_chance_per_collision": {"rev-vdW-DF2": [0.0, 0.0, 0.0], "r²SCAN+rVV10": [0.0, 0.0, 0.0], "optB88-vdW": [0.0, 0.0, 0.0], "RPBE": [-2.3, -2.0, -1.7], "range": [2.3, 2.0, 1.7], "range_without_RPBE": [0.0, 0.0, 0.0]}}}, "in_rev-vdW-DF2": {"apart": {"HCl*": "Cl to 1 W", "Cl*": "Cl to 3 W", "H*": "H to 3 W"}, "along_the_path": {"before": {"eV_against_the_top_on_the_structures_mesh": -0.01, "parting_Cl1–H2_Å": 1.31, "bonded": "Cl to 1 W"}, "top": {"eV_against_the_top_on_the_structures_mesh": 0.0, "parting_Cl1–H2_Å": 1.32, "bonded": "Cl to 1 W"}, "after": {"eV_against_the_top_on_the_structures_mesh": -2.35, "parting_Cl1–H2_Å": 2.92, "bonded": "Cl to 3 W; H to 3 W"}}, "at_the_top": {"bonds_to_the_slab_Å": {"Cl1–W(s)": [2.73]}, "own_bonds_Å": {"Cl1–H2": 1.32}, "bader_charge_e": -0.03, "bader_charges_e": {"Cl1": -0.32, "H2": 0.29}, "work_function_eV": {"clean": 5.02, "with_it": 4.74}, "d_band_centre_of_the_bonded_atoms_when_clean_eV": 0.0, "largest_move_of_a_slab_atom_Å": 0.06, "wavenumbers_cm-1": "234i 80i 61 77 114 2411", "structure_Å": "Cl1 0.00 0.00 2.79; H2 0.77 1.04 2.52; W(s) -0.07 -0.10 0.06"}}, "notes": ["No barrier was sought between the gas and its adsorbed state."], "run_times": ["a search for a fragment's poses with the learned potential PET-MAD (66 atoms): 119 s on 16 vCPUs (Intel Xeon).", "a search for a step's saddles with the learned potential PET-MAD (66 atoms): 601 s on 16 vCPUs (Intel Xeon).", "rev-vdW-DF2 search for a saddle and its ends in our DFT code, with the learned potential PET-MAD choosing the steps, 2 runs (66 atoms): 861 to 1,815 s each on 16 vCPUs (Intel Xeon).", "rev-vdW-DF2 relaxation of a slab in our DFT code (64 atoms): 78 s on 16 vCPUs (Intel Xeon).", "rev-vdW-DF2 single point on a slab in our DFT code, with a search for lower electronic states, 3 runs (64 to 66 atoms): 35 to 376 s each on 16 vCPUs (AMD EPYC, Intel Xeon).", "r²SCAN+rVV10 single point on a slab in our DFT code, with a search for lower electronic states, 2 runs (64 to 66 atoms): 196 to 235 s each on 16 vCPUs (Intel Xeon).", "optB88-vdW single point on a slab in our DFT code, with a search for lower electronic states, 2 runs (64 to 66 atoms): 50 to 75 s each on 16 vCPUs (AMD EPYC).", "RPBE single point on a slab in our DFT code, with a search for lower electronic states, 2 runs (64 to 66 atoms): 36 to 42 s each on 16 vCPUs (AMD EPYC).", "searches for saddles and their ends with a learned potential, and not DFT (66 atoms): 28 s on one shared H100.", "rev-vdW-DF2 force constants of an adsorbate by finite differences in our DFT code (66 atoms): 263 s on 16 vCPUs (AMD EPYC)."]}